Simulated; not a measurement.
{"material": "ZrO2 with Ga on 12.5% of the cation sites and compensating vacancies on 3.12% of the O sites, as a (111) film at 0% biaxial strain", "series": ["ZrO2 with 2n Ga on cation sites and n anion vacancies, in a cell of 32 formula units, as a (111) film at 0% strain: the number n changes", "Fluorite oxides with 4 Ga on cation sites and 2 anion vacancies, in a cell of 32 formula units, as a (111) film at 0% strain: the host changes", "ZrO2 with 4 X on cation sites and 2 anion vacancies, in a cell of 32 formula units, as a (111) film at 0% strain: the element X changes", "ZrO2 with 4 Ga on cation sites and 2 anion vacancies, in a cell of 32 formula units, as a (111) film: the strain changes"], "method": "Plane-wave PAW DFT in our DFT code, with static nuclei, in a neutral periodic cell of 32 formula units, Zr28Ga4O62. Structures were searched with the learned potential PET-MAD, which also proposed the steps, and relaxed on r²SCAN+rVV10's forces at the k-point (¼, ¼, ¼). Values in r²SCAN, PBEsol and LDA are each relaxed again in that functional, on its own lattice, and HSE06's are single points on the r²SCAN+rVV10 structures. Energies, gaps and charges are taken on four k-points that include Γ, after a search for lower electronic states, which also tries spin in the main method, and in the others if the gap is narrow. A gap is between the last filled and the first empty level there, a defect's included. The smooth cutoff is centred at 570 eV, or 510 eV in HSE06. The film is a bulk cell with no surfaces, whose plane is held at this strain from the same composition's stress-free polar phase (positive is tensile). It can stretch and shear out of that plane. The polar phase's long axis is a, its polar and spacer layers alternate along b, and its polar axis is c. Space groups are those of the pure oxides. The starting state was tested for a plateau by relaxing its atoms further, towards 0.001 eV/Å, and then its cell if they moved, and any fall of over 0.5 meV per formula unit was kept. The reversed states and any minimum on a route weren't tested so. The cations are in one fixed quasi-random arrangement. Coordinations are Hoppe's effective ones, with their weighted bond lengths. The dopants' and vacancies' sites aren't searched again in the reversed state, so it can differ in energy. Uniform reversal is a climbing elastic band on which the rows of anions along c are held in step, as is the ions' net shift along a and b. The atoms are otherwise free. A barrier is its top over the starting state. That top wasn't tested for a second unstable direction, so a lower way may lie beside it. The polarisation is half the charge that a reversal moves along c, by Berry phases. Those phases, and the images' and the reversed state's energies, are at (¼, ¼, ¼). The steepest slope is the field along c at which the band's own path would run downhill throughout. Nothing is relaxed in a field, so it only estimates the intrinsic coercive field. Real films switch by nuclei and moving walls, at lower fields.", "known_errors": ["The checks against measurements give mean differences, for r²SCAN+rVV10 unless another method is named. Our marks were set beforehand. A value's is in brackets, and changes between compositions or stresses have to be within 50% of their size, with 80% going the right way.", "The polarisation by the tetragonal route, against spontaneous ones inferred from Y-doped HfO2 films: 12% off on 3 values (mark 20%). This met our marks.", "That polarisation, against √3 times the remanent one of (111) HfO2 films with Ce, Y or Zr: 2.1 times as large on 5 values (mark 20%); the changes are 46% off; 2 of 2 go the right way. This missed our marks. A remanent value counts only the part of a film that is polar and switches.", "The steepest slope of a uniform reversal's energy against its polarisation, on the route where it's least, against the coercive fields along c of (111) HfO2 films with Ce, Y or Zr: 7.7 times as large on 5 values (mark 50%). This missed our marks. Films switch by nuclei and moving walls.", "Barriers have no measured values. Other dopants weren't checked, nor the effects of vacancies or strain.", "VASP's r²SCAN+rVV10 differs by 4% on 22 barriers (of 74 meV per formula unit on average).", "In undoped crystals, on 24 barriers (of 106 meV per formula unit on average), the differences from the RPA are 5% for r²SCAN+rVV10, 7% for r²SCAN, 5% for PBEsol, 9% for LDA and 12% for HSE06.", "The free path is searched twice, the second time harder, and the lower sound one is kept. ", "Our DFT code warns that the Berry phases' mesh is coarse, but 2×2×4 k-points changed 15 polarisations by 0.3% at most.", "Another quasi-random arrangement of the dopants changed 48 uniform barriers by 11% on average, and 37 meV per formula unit at most."], "doubts": ["Some of these results are doubtful; see the notes after them."], "starting_state": {"r²SCAN+rVV10": {"a_b_c_A": [5.262, 5.027, 5.096], "angles_deg": [90.0, 89.8, 90.2], "volume_per_cation_site_A3": 33.71, "by_element": {"Ga": {"coordination": 5.1, "bond_A": 1.957, "bader_charge_e": 2.0}, "Zr": {"coordination": 6.3, "bond_A": 2.13, "bader_charge_e": 2.68}, "O": {"coordination": 3.2, "bond_A": 2.106, "bader_charge_e": -1.34}}, "mean_anion_shifts_from_fluorite_A": {"tetragonal_along_a": 0.375, "polar_along_c": 0.178, "antipolar_along_c": 0.213}, "mean_stress_in_the_plane_GPa": 0.2}, "gap_eV": {"r²SCAN+rVV10": 4.26, "HSE06": 5.39}}, "uniform_reversal": {"by the tetragonal structure": {"motion": "The threefold oxygens go back through their fluorite sites, and the same layers end polar.", "no_band_to_a_reversed_state": "In r²SCAN+rVV10 the reversed state relaxed to a structure nearer to the tetragonal phase. It ended 0.28 Å rms from the pure tetragonal phase, with 2 atoms over 0.7 Å from its sites, and 15% of the way to the polar phase.", "barrier_to_the_tetragonal_phase_meV_per_formula_unit": {"r²SCAN+rVV10": 4.1, "HSE06": 4.5}, "r²SCAN+rVV10": {"tetragonal_minimum": "yes", "anions'_mean_travel_against_the_cations_A": 0.159, "effective_charge_of_an_anion_over_that_travel_e": -1.99, "images": {"charge_switched_uC_per_cm2": [0.0, 4.3, 8.7, 12.8, 17.9, 23.6, 29.1], "energy_meV_per_formula_unit": [0.0, 1.3, 3.3, 4.2, 2.6, -1.2, -3.5], "largest_force_left_eV_per_A": 0.03}}, "top": {"r²SCAN+rVV10": {"a_b_c_A": [5.249, 5.04, 5.103], "angles_deg": [89.7, 89.9, 90.2], "volume_per_cation_site_A3": 33.75, "by_element": {"Ga": {"coordination": 4.6, "bond_A": 1.925, "bader_charge_e": 2.0}, "Zr": {"coordination": 6.2, "bond_A": 2.128, "bader_charge_e": 2.68}, "O": {"coordination": 3.1, "bond_A": 2.098, "bader_charge_e": -1.34}}, "mean_anion_shifts_from_fluorite_A": {"tetragonal_along_a": 0.346, "polar_along_c": 0.104, "antipolar_along_c": 0.13}, "mean_stress_in_the_plane_GPa": 0.6}, "gap_eV": {"r²SCAN+rVV10": 4.23, "HSE06": 5.35}}}, "with the layers changing roles": {"motion": "The spacer layers turn polar as the polar ones turn into spacers. Halfway is the Pbcn structure, or the tetragonal one where the antipolar shift vanishes.", "no_band_to_a_reversed_state": "In r²SCAN+rVV10 the reversed state relaxed to a structure nearer to the tetragonal phase. It ended 0.28 Å rms from the pure tetragonal phase, with 2 atoms over 0.7 Å from its sites, and 15% of the way to the polar phase."}, "across the cation planes": {"motion": "The threefold oxygens go on through a plane of cations, by the Pbcm structure. That moves charge the opposite way to the other two routes.", "no_band_to_a_reversed_state": "In r²SCAN+rVV10 the reversed state relaxed to a structure nearer to the tetragonal phase. It ended 0.24 Å rms from the pure tetragonal phase, with 0 atoms over 0.7 Å from its sites, and 12% of the way to the polar phase."}}, "notes_on_the_results": {"doubts": ["The cell that is listed as the polar phase is strongly distorted, and lies 30% of the way to the tetragonal phase. The other energies count from it."]}, "run_times": ["tighter r²SCAN+rVV10 relaxations of the phases in our DFT code, 6 runs (94 atoms): 50 to 74 s each on 8 vCPUs (AMD EPYC, AMD EPYC 9755).", "one route's r²SCAN+rVV10 relaxations and elastic bands in our DFT code, with starts and steps from PET-MAD, 3 runs (94 atoms): 288 to 981 s each on 8 vCPUs (AMD EPYC 9755).", "r²SCAN+rVV10 single points in our DFT code, with a search for lower electronic states and Bader charges (94 atoms): 1,288 s on 8 vCPUs (AMD EPYC 9755).", "the phases, bands and saddle relaxed again in r²SCAN, in our DFT code, with steps from PET-MAD (94 atoms): 298 s on 8 vCPUs (AMD EPYC 9755).", "tighter r²SCAN relaxations of the phases in our DFT code (94 atoms): 275 s on 8 vCPUs (AMD EPYC 9755).", "r²SCAN single points in our DFT code, with a search for lower electronic states (94 atoms): 356 s on 8 vCPUs (AMD EPYC 9755).", "the phases, bands and saddle relaxed again in PBEsol, in our DFT code, with steps from PET-MAD (94 atoms): 223 s on 8 vCPUs (AMD EPYC 9755).", "tighter PBEsol relaxations of the phases in our DFT code (94 atoms): 257 s on 8 vCPUs (AMD EPYC 9755).", "PBEsol single points in our DFT code, with a search for lower electronic states (94 atoms): 86 s on 8 vCPUs (AMD EPYC 9755).", "the phases, bands and saddle relaxed again in LDA, in our DFT code, with steps from PET-MAD (94 atoms): 314 s on 8 vCPUs (AMD EPYC 9755).", "tighter LDA relaxations of the phases in our DFT code (94 atoms): 188 s on 8 vCPUs (AMD EPYC 9755).", "LDA single points in our DFT code, with a search for lower electronic states (94 atoms): 85 s on 8 vCPUs (AMD EPYC 9755).", "HSE06 single points in our DFT code, with a search for lower electronic states (94 atoms): 42 s on one H100.", "r²SCAN+rVV10 single points in our DFT code, with a search for lower electronic states and Berry phases (94 atoms): 335 s on 8 vCPUs (AMD EPYC 9755)."]}